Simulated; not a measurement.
{"formula": "AgMgF6", "space_group": "P-1", "property": "effective masses", "method": {"name": "r²SCAN without spin–orbit coupling or phonons, as the bare bands' conductivity masses, averaged over each edge's carriers at 300 K", "program": "The DFT code and BoltzTraP2 26.3.1"}, "notes": ["A carrier's mass is the harmonic mean over directions.", "The distance to the next band is the least at one k-point, among the states within 0.1 eV of the edge.", "The moments are held in their order, which a real crystal may have lost at 300 K. Another order, even of nearly the same energy, can halve or double a heavy mass.", "Values are capped at 50 mₑ. A heavier mass is only rough, and the interpolation's noise can make it far too light.", "The remaining notes are on the crystal's structure and ground state.", "r²SCAN can choose the wrong magnetic order, or give one to a crystal that really has none."], "caution": "Some of these results are doubtful; see the notes after them.", "structure": {"cell": {"a": 4.933, "b": 4.966, "c": 5.364, "alpha": 64.53, "beta": 62.91, "gamma": 61.71}, "sites": [["Ag", "1a", 0, 0, 0], ["Mg", "1h", 0.5, 0.5, 0.5], ["F", "2i", 0.0934, 0.7613, 0.7493], ["F", "2i", 0.2545, 0.5936, 0.2582], ["F", "2i", 0.3886, 0.1028, 0.7552]], "relaxed_in": "r²SCAN", "starting_structure": "a calculated one from the Alexandria database"}, "values": {"electron_mass_mₑ": 13, "electron_masses_by_direction_mₑ": {"at 14° from [10−1]": 6.8, "at 6° from [011]": 13, "at 24° from [1−11]": "over 50"}, "electron_density_of_states_mass_mₑ": 14, "effective_density_of_conduction_states_at_300_K_per_cm3": 1.3e+21, "distance_to_the_next_conduction_band_of_its_spin_eV": 0.3, "hole_mass_mₑ": 29, "hole_masses_by_direction_mₑ": {"along [01−1]": 12, "at 21° from [1−1−1]": "over 50", "at 16° from [111]": "over 50"}, "hole_density_of_states_mass_mₑ": 18, "effective_density_of_valence_states_at_300_K_per_cm3": 1.9e+21, "distance_to_the_next_valence_band_of_its_spin_eV": 0.4}, "ground_state": {"method": "r²SCAN", "program": "dft", "energy_above_hull_meV_per_atom": 32, "magnetic_order": "antiferromagnetic", "kind_of_order_is_decided_in_this_method": false}, "notes_on_the_results": {"notes": ["Electrons: 6.83 mₑ at 14° from [10−1], 13.0 at 6° from [011] and 390 at 24° from [1−11], with a harmonic mean of 13.3. Their density-of-states mass, with all bands and valleys, is 14.1 mₑ. At the edge's own wavevector, the next band of its spin lies 0.33 eV higher. Among the states within 0.1 eV of the edge, that vertical distance falls to about 0.30 eV.", "Holes: 11.7 mₑ along [01−1], 84 at 21° from [1−1−1] and 160 at 16° from [111], with a harmonic mean of 29.0. Their density-of-states mass, with all bands and valleys, is 17.6 mₑ. At the edge's own wavevector, the next band of its spin lies 0.91 eV lower. Among the states within 0.1 eV of the edge, that vertical distance falls to about 0.40 eV.", "The gap of these bands, 0.64 eV, is well under HSE06's, 2.10, so their edges may be other states than the real ones, or have other shapes.", "The magnetic cell is twice as large as the crystal's primitive cell. That folds the bands, so the next band can be the same one, brought from another wavevector.", "The remaining notes are on the crystal's structure and ground state.", "The magnetic order is undecided, since the lowest states are too close to rank with confidence.", "The gap depends on the order: in r²SCAN and on the same k-points, another state, with a net moment of 1.0 μB per formula unit, has a gap that is 0.05 eV narrower.", "Without a U, the gap in r²SCAN of a compound with moments on an open d shell can be several times too narrow."], "on_the_method": {"known_error": "We have no test on magnets or on bands as narrow as its electrons' and holes', whose masses depend strongly on the functional, and whose real carriers often hop as small polarons."}}, "run_times": {"this_property": ["r²SCAN single point with band energies, 5 runs (16 atoms, 224 k-points, spin-polarised): from 31 s (bands at 108 k-points) to 56 s (bands at 320 k-points) on 16 vCPUs (AMD EPYC), summing to 3.3 min.", "BoltzTraP2, band interpolation and Boltzmann transport (16 atoms, 10 bands, 230 irreducible k-points): 8 s on 4 vCPUs (AMD EPYC).", "Together these used 53 vCPU-minutes."]}}